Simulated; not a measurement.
{"series": "A molecule parts over two of the surface's atoms (the etchant: HF; the surface: AlN(0001), with three F for every four top Al atoms; the site: 2; the cation's halogens: F; the atoms to which its halves are drawn: Al and N)", "what_changes": "the proton's relay", "about": "These values are gathered from the members' own records, and the series may have further members that aren't given here. A pair of members is compared in the methods that have both. The methods disagree on it if two put it in opposite orders, each by more than any stated margin, and it's otherwise too close to tell if one is within that margin. Signs are counted likewise. A percentage is null where the mean size is within the margin. Agreement between methods doesn't show that they're right.", "quantities": [{"quantity": "the reaction energy, in eV", "methods_and_checks": ["Plane-wave PAW DFT on slabs in VASP 6.6.1, with no zero-point terms. A learned potential proposed the structures, r²SCAN+rVV10 converged them, and any other method is a single point on those. This sort of step hasn't been checked against measurements. Where 17 saddles from the same search were set against experiments, mostly for small molecules on silicon and metals, r²SCAN+rVV10's energy from the gas was off by 0.38 eV on average (70% of their mean size), and too low in 16. These checks, and any counts of repeated searches, are from calculations in our DFT code, another code. The quickest 26 of 28 steps that were searched afresh in both codes had the same sort of outcome, though in one a search found only a part of the path. Their r²SCAN+rVV10 barriers and other energies differed by a mean 0.018 eV (under 2%), and by at most 0.05 eV but for two reaction energies (0.13 and 0.28 eV), whose searches probably found different products. The other 2 weren't compared. RPBE has no dispersion term, so can put a state that dispersion binds, as it does a large adsorbed molecule, far too high. The methods' agreement is therefore also counted without it. A relay comes back unchanged, so it can't change this energy. Any differences here only show which forms of the surface and the product each case's search found."], "members": [{"member": "HF", "note": "Its own record lists a doubt.", "r²SCAN+rVV10": -1.56, "HSE06-D3(BJ)": -1.32, "rev-vdW-DF2": -1.23, "RPBE": -0.64}, {"member": "H₂O", "note": "Its own record lists a doubt. Its path starts after some of the surface's atoms have changed their bonds, whose barrier wasn't calculated. It's to the lowest product found, which is at another bond or site than the path. The lowest product also has Al85–F114 formed, which its energy includes.", "r²SCAN+rVV10": -1.56, "HSE06-D3(BJ)": -1.32, "rev-vdW-DF2": -1.22, "RPBE": -0.63}, {"member": "none", "note": "Its own record lists a doubt. Its path starts after some of the surface's atoms have changed their bonds, whose barrier wasn't calculated. Its path ends as *AlF–F + H (on 1 N). It's to the lowest product found, which is at another bond or site than the path. The path's own is -1.14 eV in r²SCAN+rVV10. The lowest product also has Al85–F114 formed, and N79–Al92 parted, which its energy includes.", "r²SCAN+rVV10": -1.56, "HSE06-D3(BJ)": -1.32, "rev-vdW-DF2": -1.22, "RPBE": -0.63}], "agreement": {"margin": 0.03, "all methods but RPBE": {"on_each_member's_sign": {"agree": 3, "disagree": 0}, "on_each_pair's_order": {"agree": 0, "disagree": 0, "too_close_to_tell": 3}}, "all methods": {"on_each_member's_sign": {"agree": 3, "disagree": 0}, "on_each_pair's_order": {"agree": 0, "disagree": 0, "too_close_to_tell": 3}}, "HSE06-D3(BJ) against r²SCAN+rVV10": {"on_each_member's_sign": {"agree": 3, "disagree": 0}, "on_each_pair's_order": {"agree": 0, "disagree": 0, "too_close_to_tell": 3}, "mean_difference": 0.24, "mean_absolute_difference_as_percent_of_the_mean_size": 15.4, "mean_absolute_difference_in_changes_between_members_as_percent_of_their_mean_size": null}, "rev-vdW-DF2 against r²SCAN+rVV10": {"on_each_member's_sign": {"agree": 3, "disagree": 0}, "on_each_pair's_order": {"agree": 0, "disagree": 0, "too_close_to_tell": 3}, "mean_difference": 0.337, "mean_absolute_difference_as_percent_of_the_mean_size": 21.6, "mean_absolute_difference_in_changes_between_members_as_percent_of_their_mean_size": null}, "RPBE against r²SCAN+rVV10": {"on_each_member's_sign": {"agree": 3, "disagree": 0}, "on_each_pair's_order": {"agree": 0, "disagree": 0, "too_close_to_tell": 3}, "mean_difference": 0.927, "mean_absolute_difference_as_percent_of_the_mean_size": 59.4, "mean_absolute_difference_in_changes_between_members_as_percent_of_their_mean_size": null}}}, {"quantity": "the adsorption energy, in eV", "methods_and_checks": ["Plane-wave PAW DFT on slabs in VASP 6.6.1, with no zero-point terms. A learned potential proposed the structures, r²SCAN+rVV10 converged them, and any other method is a single point on those. This sort of step hasn't been checked against measurements. Where 17 saddles from the same search were set against experiments, mostly for small molecules on silicon and metals, r²SCAN+rVV10's energy from the gas was off by 0.38 eV on average (70% of their mean size), and too low in 16. These checks, and any counts of repeated searches, are from calculations in our DFT code, another code. The quickest 26 of 28 steps that were searched afresh in both codes had the same sort of outcome, though in one a search found only a part of the path. Their r²SCAN+rVV10 barriers and other energies differed by a mean 0.018 eV (under 2%), and by at most 0.05 eV but for two reaction energies (0.13 and 0.28 eV), whose searches probably found different products. The other 2 weren't compared. RPBE has no dispersion term, so can put a state that dispersion binds, as it does a large adsorbed molecule, far too high. The methods' agreement is therefore also counted without it."], "members": [{"member": "H₂O", "note": "Its own record lists a doubt. Its path starts after some of the surface's atoms have changed their bonds, whose barrier wasn't calculated.", "r²SCAN+rVV10": -3.99, "HSE06-D3(BJ)": -3.76, "rev-vdW-DF2": -3.39, "RPBE": -2.49}, {"member": "none", "note": "Its own record lists a doubt. Its path starts after some of the surface's atoms have changed their bonds, whose barrier wasn't calculated.", "r²SCAN+rVV10": -1.56, "HSE06-D3(BJ)": -1.39, "rev-vdW-DF2": -1.3, "RPBE": -0.84}], "agreement": {"margin": 0.03, "all methods but RPBE": {"on_each_member's_sign": {"agree": 2, "disagree": 0}, "on_each_pair's_order": {"agree": 1, "disagree": 0}}, "all methods": {"on_each_member's_sign": {"agree": 2, "disagree": 0}, "on_each_pair's_order": {"agree": 1, "disagree": 0}}, "HSE06-D3(BJ) against r²SCAN+rVV10": {"on_each_member's_sign": {"agree": 2, "disagree": 0}, "on_each_pair's_order": {"agree": 1, "disagree": 0}, "mean_difference": 0.2, "mean_absolute_difference_as_percent_of_the_mean_size": 7.2, "mean_absolute_difference_in_changes_between_members_as_percent_of_their_mean_size": 2.5}, "rev-vdW-DF2 against r²SCAN+rVV10": {"on_each_member's_sign": {"agree": 2, "disagree": 0}, "on_each_pair's_order": {"agree": 1, "disagree": 0}, "mean_difference": 0.43, "mean_absolute_difference_as_percent_of_the_mean_size": 15.5, "mean_absolute_difference_in_changes_between_members_as_percent_of_their_mean_size": 14.0}, "RPBE against r²SCAN+rVV10": {"on_each_member's_sign": {"agree": 2, "disagree": 0}, "on_each_pair's_order": {"agree": 1, "disagree": 0}, "mean_difference": 1.11, "mean_absolute_difference_as_percent_of_the_mean_size": 40.0, "mean_absolute_difference_in_changes_between_members_as_percent_of_their_mean_size": 32.1}}}]}